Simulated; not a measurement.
{"formula": "AgBi5S8", "space_group": "F-43m", "property": "refractive index and optical absorption", "method": {"name": "r²SCAN with spin–orbit coupling, by independent particles, with the shift that would give HSE06's gap without the coupling, and without excitons, local fields or phonons", "program": "dft", "known_error": "In our tests it missed 15 measured gaps of compounds of Tl, Pb or Bi by 0.4 eV on average, mostly too low, and eight refractive indices were 4% too high."}, "notes": ["Each transition is smeared by 0.1 eV, which limits how well an onset is placed.", "The remaining notes are on the crystal's structure and ground state.", "r²SCAN+rVV10 puts Cu's and Ag's filled d levels too high, so such a compound's gap is typically 0.6 to 1.1 eV too narrow, and can close.", "With spin–orbit coupling a gap in r²SCAN+rVV10 is usually too narrow, so it needn't be nearer the real one than the gap without."], "caution": "Some of these results are doubtful; see the notes after them.", "values": {"refractive_index_at_long_wavelengths": 3.33, "electronic_permittivity": 11.1, "refractive_index_at_589_nm": 3.87, "abbe_number": null, "onset_of_direct_absorption_at_1_per_μm_eV": 1.64, "onset_above_band_gap_eV": 0.12, "onset_of_direct_absorption_at_10_per_μm_eV": 1.81, "direct_absorption_at_589_nm_per_μm": 20, "efficiency_of_an_ideal_solar_cell_0.5_μm_thick_by_direct_absorption_percent": 27.2}, "structure": {"cell": {"a": 11.561}, "sites": [["Ag", "4a", 0, 0, 0], ["Bi", "4c", 0.25, 0.25, 0.25], ["Bi", "16e", 0.6295, 0.6295, 0.6295], ["S", "16e", 0.3829, 0.3829, 0.3829], ["S", "16e", 0.87, 0.87, 0.87]], "relaxed_in": "r²SCAN+rVV10", "starting_structure": "a calculated one from the Alexandria database"}, "ground_state": {"method": "r²SCAN+rVV10", "program": "dft", "energy_above_hull_meV_per_atom": 65, "magnetic_order": "none"}, "notes_on_the_results": {"notes": ["Every transition is moved up by 0.33 eV, which without the coupling would make the least direct gap 2.21 eV, as in HSE06. The coupling narrows r²SCAN's least direct gap by 0.57 eV, to 1.31 eV, which the shift makes 1.64 eV. It narrows r²SCAN's band gap by 0.56 eV, and the same change turns the 2.09 eV in HSE06 into 1.52 eV.", "The absorption at 589 nm is rough: near that height above the edge, a sum on this k-mesh without the coupling is up to 50% off the converged absorption. The absorption that is given below without the coupling is the converged one.", "Up to 9 eV, the mean ε₂, smoothed, has peaks of 14 at 3.1 eV and 13 at 4.5 eV.", "Light of 589 nm lies above the direct gap, so the index there is the real part of a complex one, which we haven't tested and which can change fast with the wavelength. The index doesn't rise from 656 nm to 486, where it is 4.28 and 4.13, so it has no Abbe number.", "Sunlight (AM1.5G) offers 28.3 mA/cm² above the band gap of 1.52 eV, of which a film 500 nm thick on a mirror, with no reflection at its front, absorbs 24.2 by direct transitions. With only the radiative loss of a perfect absorber with that gap, a film's efficiency would be 27.2%.", "Without the coupling, by the same functional and shift, absorption would reach 1 per μm at 2.21 eV, which is 0.12 eV above its band gap of 2.09 eV; the index at 589 nm would be 3.78; a film's efficiency would be 17.0%."]}, "run_times": {"this_property": ["r²SCAN single point, 2 runs (14 atoms): 13 s (5×5×5 k-mesh) and 14 s (3×3×3 k-mesh) on 4 vCPUs.", "r²SCAN single point with band energies, 2 runs (14 atoms, 3×3×3 k-mesh): 14 s (bands at 22 k-points) and 47 s (bands at 33 k-points) on 4 vCPUs.", "HSE06 single point with band energies (14 atoms, 3×3×3 k-mesh, bands at 5 k-points): 44 s on 16 vCPUs (AMD EPYC).", "r²SCAN+SOC single point with band energies (14 atoms, 3×3×3 k-mesh, with a search for the band edges over many further k-points): 13 s on 16 vCPUs (AMD EPYC).", "r²SCAN+SOC single point with independent-particle optics (14 atoms, 4×4×4 k-mesh, 24×24×24 k-mesh for the optics, 138 empty bands): 79 min on 32 vCPUs (AMD EPYC).", "r²SCAN single point with independent-particle optics (14 atoms, 4×4×4 k-mesh, 24×24×24 k-mesh for the optics, 69 empty bands): 7.4 min on 16 vCPUs (AMD EPYC).", "r²SCAN single point with independent-particle optics (14 atoms, 4×4×4 k-mesh, 69 empty bands): 3.5 min on 4 vCPUs (AMD EPYC).", "Together these used 45 vCPU-hours."]}}